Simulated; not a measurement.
{"formula": "NiCu14Sn", "space_group": "Amm2", "property": "Mössbauer parameters", "of": {"nucleus": "119Sn"}, "method": {"name": "r²SCAN", "program": "dft", "known_error": "In our tests its isomer shifts missed 27 measured ones by 0.12 mm/s on average, and its splittings were typically a quarter off, and too large for tin(II)."}, "notes": ["The parameters are for atoms at rest. Velocities are for the γ ray of 23.87 keV. The splitting has the sign of eQVzz, for the excited level's tabulated quadrupole moment Q of −132 mb (Stone, IAEA, INDC(NDS)-0833, 2021).", "The isomer shift is against CaSnO₃ or SnO₂, from the density at the nucleus by a straight line that is fitted to the measured shifts of 27 sites. How well it ranks similar crystals hasn't been tested.", "Spin–orbit coupling is left out, which can move the gradients at and beside Sn. In our tests it moved some heavy elements' by next to nothing, and Bi's in Bi₂Se₃ by over half."], "structure": {"cell": {"a": 8.409, "b": 5.094, "c": 8.959}, "sites": [["Ni", "2a", 0, 0, 0], ["Cu", "2b", 0.5, 0, 0.1708], ["Cu", "2b", 0.5, 0, 0.672], ["Cu", "4c", 0.2505, 0, 0.8363], ["Cu", "4c", 0.2591, 0, 0.3315], ["Cu", "4d", 0, 0.248, 0.2488], ["Cu", "4e", 0.5, 0.2493, 0.9203], ["Cu", "8f", 0.2583, 0.2446, 0.0868], ["Sn", "2a", 0, 0, 0.4994]], "relaxed_in": "r²SCAN", "starting_structure": "a calculated one from the Alexandria database"}, "values": {"sites": {"Sn": {"isomer_shift_mm_per_s": 1.47, "quadrupole_splitting_mm_per_s": 0.64, "Vzz_1e21_V_per_m2": -7.14, "asymmetry": 0.74, "Vzz_axis": "along b (towards a neighbouring Ni)"}}}, "ground_state": {"method": "r²SCAN", "program": "dft", "energy_above_hull_meV_per_atom": 51, "magnetic_order": "none"}, "notes_on_the_results": {"notes": ["By Löwdin's projections, Sn's valence shell holds 1.48 s and 3.41 p electrons, of which the p orbital along the axis of Vzz holds 1.14 electrons, and the two across it 1.13 each on average. These counts move charge from anions to cations, so they compare only between sites with like neighbours, and to about 0.03 electron. In our tests an imbalance of under 0.2 electron followed the gradient poorly. In a few test crystals an s electron was worth about +3.6 mm/s of shift, and a p electron −0.4."]}, "run_times": {"this_property": ["r²SCAN single point with electric field gradients, 2 runs (16 atoms): 46 s (500 k-points) and 86 s (1,080 k-points) on 16 vCPUs (Intel Xeon).", "r²SCAN single point (16 atoms, 1,080 k-points): 2.4 min on 16 vCPUs (Intel Xeon).", "Together these used 73 vCPU-minutes."]}}